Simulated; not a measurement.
{"formula": "TlFeVS3", "space_group": "P2_1/m", "property": "magnetic ground state among collinear orders", "method": {"name": "r²SCAN", "program": "dft", "known_error": "On insulators without a U in our tests, it told rightly whether a magnet has a net moment or is an antiferromagnet in 124 of 135, missed measured ordered moments by 0.4 μB on average, and gave an order to 9 of 22 that really have none. Its competing phases and elements may have used any of our builds. Put on one zero, their energies agreed within 0.13 meV per atom in nine of ten, but about one magnetic run in fifty ended in another state."}, "notes": ["The moments are spins alone, and a site's is that within a sphere whose radius is about 0.4 of its atom's shortest bond.", "A label such as S1 counts that element's sites, in the structure's order.", "The values with spin–orbit coupling rest on a further run, with no atom moved and the spins started along c. All the others leave it out.", "r²SCAN's large moments can open a gap in a chalcogenide or pnictide of Fe, Co or Ni that is really a metal, as FeSe is, though a real gap may also be over twice as wide."], "caution": "Some of these results are doubtful; see the notes after them.", "values": {"magnetic_order": "antiferromagnetic", "kind_of_order_is_decided_in_this_method": true, "net_moment_μB_per_formula_unit": 0.0, "site_moments_μB": {"Fe": [3.05, -3.05], "V": [1.76, -1.76], "S1": [0.11, -0.11], "S2": [0.05, -0.05], "S3": [0.06, -0.06]}, "with_spin_orbit": {"sizes_of_spin_moments_μB": {"Fe": 3.05, "V": 1.76}}, "without_it_on_the_same_k_points": {"sizes_of_spin_moments_μB": {"Fe": 3.05, "V": 1.76}}, "list_of_orders": [{"order": "the ground state's order (spins opposed in all of the Fe–V pairs at 2.75 Å, all of the Fe–Fe pairs at 2.84 Å, none of the V–V pairs at 3.76 Å and none at 6.98 Å)", "energy_meV_per_magnetic_atom": -350}, {"order": "spins opposed in all of the Fe–V pairs at 2.75 Å, all of the Fe–Fe pairs at 2.84 Å, none of the V–V pairs at 3.76 Å and all at 6.98 Å", "energy_meV_per_magnetic_atom": -350}, {"order": "spins opposed in all of the Fe–V pairs at 2.75 Å, all of the Fe–Fe pairs at 2.84 Å, all of the V–V pairs at 3.76 Å and all at 6.98 Å", "energy_meV_per_magnetic_atom": -346}, {"order": "Fe opposed to V (spins opposed in all of the Fe–V pairs at 2.75 Å, none of the Fe–Fe pairs at 2.84 Å, none of the V–V pairs at 3.76 Å and none at 6.98 Å)", "energy_meV_per_magnetic_atom": -264}, {"order": "parallel spins (0.5 μB on V)", "energy_meV_per_magnetic_atom": 0}]}, "structure": {"cell": {"a": 8.042, "b": 3.624, "c": 9.468, "beta": 114.12}, "sites": [["Tl", "2e", 0.0231, 0.25, 0.2503], ["Fe", "2e", 0.4584, 0.25, 0.8746], ["V", "2e", 0.5409, 0.25, 0.343], ["S", "2e", 0.2456, 0.25, 0.6368], ["S", "2e", 0.3426, 0.25, 0.0615], ["S", "2e", 0.6526, 0.25, 0.6259]], "relaxed_in": "r²SCAN", "starting_structure": "a calculated one from the Open Quantum Materials Database"}, "ground_state": {"method": "r²SCAN", "program": "dft", "energy_above_hull_meV_per_atom": 14}, "notes_on_the_results": {"notes": ["By their coarse meshes of k-points, the list's energies can be several meV off.", "Spins are opposed in all of the Fe–V pairs at 2.75 Å and in all of the Fe–Fe pairs at 2.84 Å.", "This is the lowest state found from 35 collinear starts. The list's distances and energies, per Fe or V atom, are from rougher runs with fewer k-points, on one structure close to the final one. With the two compared states relaxed and with the full k-points, this state lies 47 meV per Fe or V atom below the state that parallel spins led to. Some spins of a parallel start turned over by themselves, so there is no relaxed parallel state to compare with. The list leaves out further states, from −169 up. In the list, the states at −264 and 0 are metals."]}}